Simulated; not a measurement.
{"formula": "Sr2YIrO6", "space_group": "P2_1/c", "property": "relaxed structure and formation energy", "method": {"name": "r²SCAN", "program": "our DFT code", "known_error": "On oxides and halides in our tests, it missed measured formation enthalpies by 0.07 eV per atom and volumes by 1% on average. Its competing phases and elements may have used one too. Put on one zero, their energies agreed within 0.13 meV per atom in nine of ten, but about one magnetic run in fifty ended in another state."}, "notes": ["A learned potential took the relaxation's first steps, and DFT finished it. No distortion of lower symmetry was looked for, except any that an order of spins or orbitals brings, so the crystal may be unstable against one.", "The hull is built from a list of measured and predicted phases of these elements, in the same method. Most of those were relaxed by a learned potential and then loosely by DFT, which in a few left the potential's cell as it was.", "In our tests the cohesive energies of 22 transition metals missed by 0.4 eV per atom on average, and a compound carries its elements' errors in proportion.", "The states at the Fermi level are averaged over about 0.1 eV.", "A label such as O1 counts that element's sites, in the structure's order.", "Our list of phases has no other structure of this formula, so none was compared.", "Without a U, r²SCAN can turn an insulating oxide or halide with moments into a metal.", "The magnetic orders were compared without spin–orbit coupling, which is strong on Ir, and can change which is lowest.", "r²SCAN can give a metal moments that are too large, or that the real one lacks, and can choose the wrong order."], "caution": "Some of these results are doubtful; see the notes after them.", "structure": {"cell": {"a": 5.783, "b": 5.803, "c": 9.982, "beta": 124.95}, "sites": [["Sr", "4e", 0.2588, 0.0331, 0.7515], ["Y", "2a", 0, 0, 0], ["Ir", "2d", 0.5, 0, 0.5], ["O", "4e", 0.1959, 0.0145, 0.2657], ["O", "4e", 0.2674, 0.701, 0.0359], ["O", "4e", 0.3391, 0.2294, 0.0379]], "relaxed_in": "r²SCAN", "before_relaxation": {"source": "a calculated one from the Materials Project", "space_group": "P2_1/c", "cell": {"a": 5.825, "b": 5.88, "c": 10.084, "beta": 124.9}, "sites": [["Sr", "4e", 0.2587, 0.0359, 0.7508], ["Y", "2a", 0, 0, 0], ["Ir", "2d", 0.5, 0, 0.5], ["O", "4e", 0.1928, 0.0181, 0.2652], ["O", "4e", 0.2661, 0.6996, 0.0375], ["O", "4e", 0.343, 0.2278, 0.0394]]}}, "values": {"formation_energy_eV_per_atom": -2.603, "energy_above_hull_meV_per_atom": 0, "cohesive_energy_eV_per_atom": 5.79, "band_gap_eV": 0.0, "states_at_fermi_level_per_eV_per_atom": 0.32, "unenhanced_sommerfeld_coefficient_mJ_per_K2_per_mol_of_atoms": 0.75, "density_g_per_cm3": 6.68, "volume_Å3_per_atom": 13.73, "magnetic_order": "ferromagnetic", "kind_of_order_is_decided_in_this_method": true, "net_moment_μB_per_formula_unit": 2.0, "formation_energy_with_spin_orbit_eV_per_atom": -2.621, "band_gap_with_spin_orbit_eV": 0.0, "states_at_fermi_level_with_spin_orbit_per_eV_per_atom": null, "dimensions_of_bonding": 3, "is_polar": false, "nearest_neighbours_Å": {"Ir–O": 1.96, "Y–O": 2.21, "Sr–O": 2.55}, "neighbours": {"Sr": "10 O at 2.55 to 3.27 Å [2 more O at 3.41 to 3.46 Å]", "Y": "6 O (4 at 2.21 and 2 at 2.22 Å) [YO₆ octahedron]", "Ir": "6 O (4 at 1.96 and 2 at 1.97 Å) [IrO₆ octahedron]", "O1": "1 Ir at 1.96 Å, 1 Y at 2.21 Å and 4 Sr (2 at 2.55 to 2.67 and 2 at 3.21 to 3.27 Å)", "O2": "1 Ir at 1.96 Å, 1 Y at 2.21 Å and 3 Sr (1 at 2.57, 1 at 2.78 and 1 at 2.90 Å)", "O3": "1 Ir at 1.97 Å, 1 Y at 2.22 Å and 3 Sr (1 at 2.56, 1 at 2.79 and 1 at 2.86 Å)"}, "shortest_distances_of_other_pairs_Å": {"Sr–Ir": 3.39, "Sr–Y": 3.4}, "lowest_mixture_of_other_formulas": [{"formula": "Sr5Ir3O12", "space_group": "P-62m", "share_of_atoms": 0.5, "formation_energy_eV_per_atom": -2.079, "structure_is_by_analogy": true}, {"formula": "Y2O3", "space_group": "Ia-3", "share_of_atoms": 0.25, "formation_energy_eV_per_atom": -3.871, "structure_is_from": "the Materials Project"}, {"formula": "Sr3IrO6", "space_group": "P1", "share_of_atoms": 0.25, "formation_energy_eV_per_atom": -2.306, "structure_is_by_analogy": true}], "energy_above_that_mixture_meV_per_atom": -20}, "measured": ["Measurements find no magnetic order, down to 0.43 K, by magnetometry and heat capacity, on single crystals (Corredor et al., arXiv:1606.05104, 2016).", "The measured Debye temperature is 426 K, from the heat capacity, on single crystals (Corredor et al., arXiv:1606.05104, 2016)."], "notes_on_the_results": {"notes": ["The values with spin–orbit coupling rest on a further run, with no atom moved and the spins started along c. All the others leave it out. In our tests on six compounds, our DFT code and VASP differed by 0.01 eV per atom on average in the coupling's effect on the formation energy. The states vary steeply with energy near the Fermi level, so their average can be far from the density at that level itself.", "The formation energy is relative to fcc Sr (ferromagnetic in r²SCAN, unlike the real metal; the moments lower it by about 8 meV per atom), hcp Y (ferromagnetic in r²SCAN, unlike the real metal; the moments lower it by about 40 meV per atom), fcc Ir and O₂ molecules.", "The relaxed crystal is itself among the listed phases, one from the Materials Project, and the Materials Project or the COD lists a sample in its space group.", "The gap depends on the magnetic order: on the k-points of the final runs in r²SCAN, an order with opposed spins at +11.5 meV per Ir has a gap of about 0.3 eV, where the given order has none.", "By the formula's charges, its Ir has four 5d electrons, and in an octahedron spin–orbit coupling usually leaves such an ion with no moment (J = 0). So the real crystal may well have no moments on Ir, and no order of them. In our tests K₂OsBr₆ and Ba₂YIrO₆ kept their moments even with the coupling, though both are really non-magnetic (Warzanowski et al., doi:10.1103/PhysRevB.108.125120, 2023; and Hammerath et al., arXiv:1707.06027, 2017)."]}, "run_times": {"relaxation_and_ground_state": ["Our DFT code, r²SCAN single point, 2 runs (20 atoms): 12 s (96 k-points, light settings) and 18 s (36 k-points, spin-polarised) on 4 vCPUs (AMD EPYC).", "Our DFT code, r²SCAN single point, 18 runs (spin-polarised): from 7 s (20 atoms, 100 k-points, light settings) to 4.9 min (40 atoms, 288 k-points) on 16 vCPUs (AMD EPYC), summing to 21 min.", "Our DFT code, r²SCAN relaxation, 5 runs (spin-polarised): from 33 s (20 atoms, 150 k-points, 5 steps) to 5.3 min (80 atoms, 40 k-points, 10 steps) on 16 vCPUs (AMD EPYC), summing to 13 min.", "Our DFT code, r²SCAN single point with band energies, 2 runs (20 atoms, 576 k-points, spin-polarised): 93 s (bands at 226 k-points) and 3.1 min (bands at 10 k-points) on 16 vCPUs (AMD EPYC).", "Our DFT code, r²SCAN single point with density of states (20 atoms, 64 k-points, 512-point k-mesh for the density of states, spin-polarised): 25 s on 16 vCPUs (AMD EPYC).", "Our DFT code, r²SCAN+SOC single point with density of states (20 atoms, 64 k-points, 512-point k-mesh for the density of states): 4.2 min on 16 vCPUs (AMD EPYC).", "Together these used 11 vCPU-hours."]}}